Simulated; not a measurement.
{"formula": "Rb2LiTiBr6", "space_group": "C2/m", "property": "a calculation that gave no result", "of": {"calculation": "magnetocrystalline anisotropy", "settings": {"functional": "r2SCAN", "self-consistent": false}}, "method": {"name": "magnetocrystalline anisotropy, for the crystal as relaxed in r²SCAN+U+rVV10 (U = 1.4 eV on Ti)", "program": "dft"}, "notes": ["The remaining notes are on the crystal's structure and ground state.", "In our tests on five chlorides and bromides, the gap in r²SCAN with a U was up to 1.5 eV too narrow.", "r²SCAN+U+rVV10 can choose the wrong magnetic order, or give one to a crystal that really has none.", "A U can give moments to a compound with one d electron that really has none, as it does the metal SrVO₃, and VO₂, whose ions really pair.", "With a U, an order of the d orbitals can distort a crystal far more than it really does."], "caution": "The crystal's structure or ground state is in some doubt; see the notes after the results.", "structure": {"cell": {"a": 12.777, "b": 7.374, "c": 6.306, "beta": 92.61}, "sites": [["Rb", "4i", 0.3302, 0, 0.2594], ["Li", "2a", 0, 0, 0], ["Ti", "2c", 0, 0, 0.5], ["Br", "4i", 0.1657, 0, 0.7586], ["Br", "8j", 0.082, 0.2478, 0.2703]], "relaxed_in": "r²SCAN+U+rVV10 (U = 1.4 eV on Ti)", "starting_structure": "a calculated one, made by putting other elements into a structure from the Materials Project or the Crystallography Open Database and relaxing it with the learned potential PET-OMat"}, "ground_state": {"method": "r²SCAN+U+rVV10", "program": "dft", "energy_above_hull_meV_per_atom": 0, "magnetic_order": "ferromagnetic", "kind_of_order_is_decided_in_this_method": false}, "notes_on_the_results": {"notes": ["The anisotropy is not settled, since second variation couldn't be solved, and self-consistent runs alone aren't made for an order of so low a symmetry. The finest k-mesh has 50 points, with a smearing of 0.05 eV.", "The remaining notes are on the crystal's structure and ground state.", "The crystal's relaxation began in space group P-3m1 with 10 atoms in the primitive cell, and didn't keep that symmetry.", "The magnetic order is undecided, since the lowest states are too close to rank with confidence.", "The gap depends on the order: in r²SCAN+U+rVV10 and on the same k-points, another state, with opposed spins and no net moment, has a gap that is 0.23 eV wider."]}, "run_times": {"this_calculation": ["r²SCAN single point with force-theorem magnetic anisotropy, stopped by an error (10 atoms, 30 k-points, spin-polarised): 23 s on 16 vCPUs (Intel Xeon).", "r²SCAN single point, 2 runs (10 atoms, spin-polarised): 44 s (30 k-points) and 4.2 min (50 k-points) on 4 vCPUs (Intel Xeon).", "pymatgen, Ewald sums of magnetic dipoles: 1 s on 4 vCPUs (AMD EPYC).", "Together these used 26 vCPU-minutes."]}}